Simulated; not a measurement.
{"formula": "PuRuB4", "space_group": "Pbam", "property": "altermagnetism and spin splitting", "method": {"name": "r²SCAN", "program": "dft", "known_error": "Its classing of a given order agreed with a second analysis for all 137 antiferromagnets in our tests, so it is as sure as the calculated order and structure."}, "notes": ["These values belong to the calculated collinear order, which may well not be the real one, and another order would have others.", "The values leave out spin–orbit coupling.", "The remaining notes are on the crystal's structure and ground state.", "A partly filled 5f shell has several states in r²SCAN, and a calculation can end in one that is up to 0.1 eV per atom above the lowest, with another gap and another ranking of the magnetic orders. In our tests, r²SCAN's volumes for metals with moments on plutonium ran from 6% too small to 10% too large.", "The moments on plutonium are the spins alone, without the orbital moment, which opposes the spin and is usually as large or larger. The real moments on plutonium, and their order, may be quite different, and in many such metals they vanish. With five 5f electrons plutonium's real moment is about 1 μB at most, and with six it is zero, so a larger spin here doesn't mean a larger real moment.", "DFT can miss strong correlation in the 5f bands of plutonium, so the real states at the Fermi level may be quite different.", "r²SCAN can give a metal moments that are too large, or that the real one lacks, and can choose the wrong order."], "values": {"is_altermagnet": false, "largest_spin_moment_within_a_sphere_μB": 4.29, "best_other_order_less_best_altermagnet_meV_per_magnetic_atom": -87}, "structure": {"cell": {"a": 5.989, "b": 11.602, "c": 3.542}, "sites": [["Pu", "4g", 0.1273, 0.1498, 0], ["Ru", "4g", 0.1358, 0.4078, 0], ["B", "4h", 0.0257, 0.6913, 0.5], ["B", "4h", 0.113, 0.5466, 0.5], ["B", "4h", 0.1367, 0.9687, 0.5], ["B", "4h", 0.2129, 0.8144, 0.5]], "relaxed_in": "r²SCAN", "starting_structure": "a calculated one from the Materials Project"}, "ground_state": {"method": "r²SCAN", "program": "dft", "energy_above_hull_meV_per_atom": 5, "magnetic_order": "antiferromagnetic"}, "notes_on_the_results": {"notes": ["In the calculated order, spins are opposed in all of the Pu–Pu pairs at 3.54 Å and in all at 3.79 Å. The real crystal's pattern can be another.", "It isn't an altermagnet, since a translation takes one spin's atoms to the other's, which makes the two spins' bands the same at every k-point. Of the orders that were searched, the best altermagnet lies 87 meV per Pu higher. That compares the best order of each sort on the structure and k-points of the search's rougher runs, and so leaves out what each gains by relaxing.", "The remaining notes are on the crystal's structure and ground state.", "The crystal lies 5 meV per atom above another structure of this formula, one from the Materials Project in space group Cmmm."]}}